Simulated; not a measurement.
{"material": "amorphous SiO₂/largely crystalline HfO₂ with an oxide layer of 50% Ac and 50% Ge", "family": "dipole layers between amorphous silica and largely crystalline hafnia", "design": {"dopant": "Ge", "codopant": "Ac", "share": 50}, "added_cations_1e14_per_cm2": {"Ac": 3.63, "Ge": 3.63}, "method": "Learned potentials made this structure. NEP89 quenched the two films, and PET-MAD relaxed them, and then, with every mass set to 25 u, melted the middle of the stack at 5000 K, held it at 3200 K for 4.5 ps, cooled it to 1400 K in 9 ps and then to 100 K, and relaxed it. r²SCAN at 500 eV (PAW, Γ point, dipole correction) then relaxed it for up to 12 steps, towards 0.12 eV/Å. Atoms tagged 0 stayed where the potentials put them, and those tagged 2 moved as one body. The undoped stacks' and crystalline oxides' values were calculated beforehand in the DFT code, with the same PAW files. A threshold shift is the vacuum step of a blank, which is the same stack with a layer of HfO₂, less this stack's.", "check_against_measurements": "This method missed its check: for six elements, differences between mean shifts were 0.32 V off, where 0.25 was allowed and predicting no change gives 0.44. That supports a large change's direction, and not its size. The other quantities are unchecked. No measured shift was compared for Ac. No measured shift was compared for Ge.", "limits": "There is no silicon channel, gate metal or fixed charge, and the layer was put at the interface by hand. The potentials have no explicit long-range electrostatics. PET-MAD's energies favour large dipoles more than r²SCAN's do, so it probably exaggerates differences between layers. The slab's free faces can set its gap. The melt's height is fixed by an assumed volume for each oxide, which the added thickness mostly repeats.", "note": "This is one small glass. Its step scatters from glass to glass by 0.6 to 1.2 V, depending on the layer, so only the mean of many is a prediction. A state's shares are as the DFT code divides it among the atoms, and another division would give other shares.", "zero_of_the_shifts": "The blank only adds HfO₂ to HfO₂, which should shift nothing, yet its vacuum step lies 0.26 ± 0.05 V from that of the stack with no layer, for an unknown cause. So the zero of these shifts is unsure by about that much, and those from the blank were mostly more negative than the measured ones.", "threshold_shift_of_all_cells_V": {"mean": -0.442, "standard_error": 0.082, "cells": 124, "mean_from_the_stack_with_no_layer": -0.177}, "r2SCAN": {"vacuum_step_hafnia_less_silica_eV": -1.288, "slab_gap_eV": 4.408, "highest_filled_state_shares": {"O": 0.95, "Si": 0.0, "Hf": 0.03, "Ge": 0.0, "Ac": 0.01}, "lowest_empty_state_shares": {"O": 0.57, "Si": 0.01, "Hf": 0.19, "Ge": 0.2, "Ac": 0.03}, "threshold_shift_V": -0.489, "largest_force_left_eV_per_angstrom": 0.32, "dopants": {"Ac": {"effective_coordination_number": 6.28, "oxygen_bond_angstrom": 2.552, "share_of_its_oxygens_on_Si": 0.27, "share_of_its_oxygens_on_Hf": 0.82}, "Ge": {"effective_coordination_number": 3.95, "oxygen_bond_angstrom": 1.757, "share_of_its_oxygens_on_Si": 0.33, "share_of_its_oxygens_on_Hf": 0.53}}, "Si_O_Si_bridges": 43, "oxygens_on_one_Si": 10, "O_O_bonds": 0}, "structure_from_the_learned_potentials": {"cell_angstrom": [10.5, 10.5, 30.0], "elements": "O O Si O Si Si Si O O O O Si O O O O O O O Si O Si O Si O Si Si O O Si O Si O O O O O Si O O Si O Si Si O O Si O O O O Si Si O O O Si O Si O O O O O O O O Si O Si Si O O O O O Hf O O Hf Hf Hf O O Hf O O O O O Hf O O Hf Hf Hf Hf O O O O O Hf O Hf O O O Hf O O O O O O O Hf Hf Hf Hf Hf O Hf Hf O O O O O O Hf O O Hf O O O Hf O O Hf O O O Ge O O Ac Ge O O O O Ac Ac O O O O O Ge O O Ge Ac O", "tags": "1010111001001001011010101001001001000011101110100000010011100111011000101121211111112112222112121211112112212112222211111121211111112111122111111111111111111111111111", "positions_angstrom": [[3.578, 1.426, 10.121], [4.858, 1.587, 7.696], [4.923, 6.815, 9.58], [4.294, 5.002, 6.774], [0.559, 3.603, 11.268], [3.03, 2.093, 11.52], [2.446, 6.545, 14.122], [9.667, 4.363, 6.178], [8.791, 8.791, 8.322], [1.497, 4.752, 10.6], [9.619, 6.216, 7.842], [8.195, 3.984, 6.799], [4.009, 5.942, 10.587], [8.882, 0.385, 5.227], [7.023, 5.058, 6.443], [9.658, 3.58, 10.526], [2.601, 3.229, 5.962], [3.389, 1.324, 12.864], [7.438, 2.18, 10.338], [2.325, 1.642, 6.063], [3.24, 4.582, 20.281], [7.65, 1.052, 6.073], [3.896, 7.233, 13.954], [9.894, 7.629, 8.578], [7.52, 5.861, 16.192], [5.708, 5.776, 7.031], [1.197, 8.036, 6.302], [9.814, 6.383, 12.663], [0.794, 8.129, 7.9], [0.125, 5.529, 6.748], [5.684, 7.957, 10.428], [8.999, 10.402, 8.327], [2.305, 1.253, 7.666], [2.351, 5.772, 12.717], [0.942, 1.291, 5.32], [7.701, 0.554, 7.625], [5.988, 5.991, 8.618], [3.509, 1.893, 8.573], [6.998, 10.215, 11.093], [0.587, 0.353, 14.153], [2.905, 5.072, 11.367], [0.524, 9.231, 5.45], [6.516, 8.743, 11.554], [4.807, 8.522, 14.178], [0.293, 3.92, 12.866], [8.339, 3.732, 8.396], [9.77, 5.037, 13.558], [3.242, 3.494, 8.582], [4.696, 9.592, 7.139], [5.389, 7.23, 6.369], [7.774, 2.646, 6.02], [4.857, 0.524, 6.438], [4.173, 8.086, 7.046], [7.26, 4.649, 10.972], [3.883, 7.493, 8.54], [3.593, 0.827, 5.454], [8.127, 3.61, 10.01], [3.869, 9.702, 14.772], [9.422, 7.63, 11.711], [1.544, 5.079, 7.408], [6.196, 0.616, 5.539], [1.39, 2.214, 11.326], [3.582, 3.635, 11.69], [9.906, 7.362, 10.188], [0.556, 6.672, 5.681], [9.234, 0.37, 9.83], [10.272, 5.102, 15.067], [10.387, 0.167, 5.807], [2.803, 8.039, 6.186], [2.924, 4.26, 7.177], [8.131, 0.852, 10.909], [10.269, 0.291, 7.417], [2.789, 2.843, 22.133], [8.562, 0.995, 21.971], [6.19, 4.567, 22.949], [9.169, 2.124, 15.75], [1.916, 6.313, 23.926], [8.72, 7.704, 18.071], [3.934, 3.103, 18.304], [2.088, 6.302, 20.093], [6.274, 9.762, 18.549], [5.729, 2.936, 19.101], [6.018, 7.635, 18.556], [8.586, 8.01, 21.928], [9.601, 1.065, 23.704], [7.786, 2.78, 20.284], [8.888, 4.28, 18.018], [6.189, 1.066, 22.957], [8.387, 2.814, 24.051], [3.245, 8.065, 23.888], [7.078, 6.319, 22.331], [5.22, 2.858, 21.263], [6.598, 2.848, 17.138], [1.916, 9.81, 23.93], [4.193, 8.122, 22.04], [7.079, 2.816, 22.332], [2.038, 3.127, 19.515], [8.385, 6.309, 24.046], [10.286, 9.967, 19.781], [1.902, 0.69, 16.556], [8.774, 1.284, 18.015], [4.379, 9.56, 17.994], [9.602, 4.565, 23.691], [0.614, 7.502, 19.453], [7.307, 6.144, 18.203], [3.241, 1.063, 23.877], [0.164, 2.807, 22.988], [8.379, 6.163, 20.082], [7.079, 9.817, 22.334], [8.573, 4.518, 21.973], [2.684, 6.419, 22.053], [8.384, 9.811, 24.057], [0.163, 6.312, 22.99], [0.163, 9.811, 22.999], [6.188, 8.067, 22.958], [0.876, 4.56, 24.764], [4.196, 4.551, 22.082], [3.994, 1.044, 21.945], [8.921, 10.493, 16.208], [9.291, 4.247, 20.062], [4.071, 7.546, 17.886], [9.014, 1.139, 12.241], [9.601, 8.065, 23.7], [9.27, 8.153, 19.913], [3.243, 4.567, 23.876], [5.182, 6.339, 21.524], [1.572, 3.587, 17.536], [2.753, 9.802, 22.054], [5.939, 7.965, 15.213], [3.429, 7.883, 19.877], [3.377, 4.397, 16.841], [5.179, 9.806, 21.392], [0.875, 1.065, 24.773], [9.056, 0.995, 19.983], [10.435, 9.23, 16.405], [10.16, 8.987, 12.212], [7.131, 10.061, 16.826], [1.914, 2.812, 23.924], [0.874, 8.059, 24.771], [7.718, 9.672, 20.165], [1.814, 9.6, 15.402], [2.679, 6.014, 18.135], [0.696, 4.795, 20.095], [0.014, 2.399, 19.907], [9.702, 10.346, 13.196], [2.367, 5.511, 15.376], [5.565, 9.041, 12.846], [5.058, 1.496, 14.506], [8.327, 2.818, 17.145], [3.571, 3.054, 15.406], [1.37, 7.709, 14.465], [8.337, 4.336, 13.56], [2.405, 8.322, 16.923], [2.067, 10.054, 18.855], [1.117, 2.684, 15.11], [5.905, 5.469, 13.677], [2.896, 1.363, 20.106], [7.817, 7.838, 11.887], [6.165, 2.739, 12.981], [8.425, 10.056, 14.35], [6.842, 4.273, 12.694], [6.21, 4.854, 19.173], [5.962, 1.003, 19.308], [6.1, 6.197, 15.268], [0.325, 6.737, 16.752], [4.862, 5.914, 16.587]]}, "structure_after_r2SCAN": {"cell_angstrom": [10.5, 10.5, 30.0], "elements": "O O Si O Si Si Si O O O O Si O O O O O O O Si O Si O Si O Si Si O O Si O Si O O O O O Si O O Si O Si Si O O Si O O O O Si Si O O O Si O Si O O O O O O O O Si O Si Si O O O O O Hf O O Hf Hf Hf O O Hf O O O O O Hf O O Hf Hf Hf Hf O O O O O Hf O Hf O O O Hf O O O O O O O Hf Hf Hf Hf Hf O Hf Hf O O O O O O Hf O O Hf O O O Hf O O Hf O O O Ge O O Ac Ge O O O O Ac Ac O O O O O Ge O O Ge Ac O", "tags": "1010111001001001011010101001001001000011101110100000010011100111011000101121211111112112222112121211112112212112222211111121211111112111122111111111111111111111111111", "positions_angstrom": [[3.695, 1.347, 10.078], [4.858, 1.587, 7.696], [4.949, 6.833, 9.573], [4.294, 5.002, 6.774], [0.685, 3.504, 11.137], [3.144, 2.028, 11.463], [2.799, 6.479, 13.973], [9.667, 4.363, 6.178], [8.791, 8.791, 8.322], [1.584, 4.698, 10.496], [9.619, 6.216, 7.842], [8.195, 3.984, 6.799], [4.075, 5.921, 10.552], [8.882, 0.385, 5.227], [7.023, 5.058, 6.443], [9.81, 3.405, 10.365], [2.601, 3.229, 5.962], [3.494, 1.347, 12.855], [7.505, 2.19, 10.383], [2.325, 1.642, 6.063], [3.915, 4.486, 20.137], [7.65, 1.052, 6.073], [4.153, 7.246, 13.539], [9.894, 7.629, 8.578], [8.117, 6.152, 16.016], [5.708, 5.776, 7.031], [1.197, 8.036, 6.302], [9.958, 6.31, 12.623], [0.794, 8.129, 7.9], [0.125, 5.529, 6.748], [5.711, 7.962, 10.441], [8.999, 10.402, 8.327], [2.305, 1.253, 7.666], [2.465, 5.646, 12.649], [0.942, 1.291, 5.32], [7.701, 0.554, 7.625], [5.988, 5.991, 8.618], [3.509, 1.893, 8.573], [7.091, 10.179, 10.975], [0.79, 0.242, 14.079], [2.988, 4.997, 11.27], [0.524, 9.231, 5.45], [6.673, 8.706, 11.49], [4.99, 8.48, 14.072], [0.418, 3.807, 12.715], [8.339, 3.732, 8.396], [10.045, 4.954, 13.52], [3.242, 3.494, 8.582], [4.696, 9.592, 7.139], [5.389, 7.23, 6.369], [7.774, 2.646, 6.02], [4.857, 0.524, 6.438], [4.173, 8.086, 7.046], [7.57, 4.721, 10.964], [3.883, 7.493, 8.54], [3.593, 0.827, 5.454], [8.252, 3.579, 9.998], [4.083, 9.694, 14.589], [9.559, 7.569, 11.698], [1.544, 5.079, 7.408], [6.196, 0.616, 5.539], [1.517, 2.119, 11.19], [3.683, 3.571, 11.548], [10.029, 7.354, 10.166], [0.556, 6.672, 5.681], [9.309, 0.395, 9.805], [10.768, 4.972, 14.938], [10.387, 0.167, 5.807], [2.803, 8.039, 6.186], [2.924, 4.26, 7.177], [8.213, 0.843, 10.898], [10.269, 0.291, 7.417], [3.581, 2.769, 21.975], [9.355, 0.956, 21.758], [7.0, 4.504, 22.765], [9.674, 2.17, 15.418], [2.725, 6.25, 23.742], [9.563, 7.324, 18.053], [4.597, 3.011, 18.144], [2.874, 6.275, 19.928], [6.786, 9.657, 18.717], [6.423, 2.903, 18.905], [6.639, 7.581, 18.372], [9.425, 7.973, 21.797], [10.41, 1.001, 23.52], [8.477, 2.862, 20.14], [9.479, 4.38, 17.816], [6.998, 1.003, 22.772], [9.196, 2.751, 23.866], [4.055, 8.002, 23.703], [7.888, 6.256, 22.147], [5.973, 2.761, 21.074], [7.247, 2.882, 16.943], [2.725, 9.747, 23.745], [4.988, 8.049, 21.832], [7.889, 2.752, 22.147], [2.67, 3.075, 19.337], [9.194, 6.246, 23.862], [10.738, 9.978, 19.334], [2.162, 0.63, 16.44], [9.586, 1.497, 17.743], [5.012, 9.609, 17.874], [10.412, 4.502, 23.507], [1.404, 7.618, 19.622], [7.927, 6.092, 18.094], [4.051, 1.0, 23.693], [0.974, 2.744, 22.803], [8.821, 6.144, 20.123], [7.889, 9.754, 22.15], [9.433, 4.437, 21.805], [3.509, 6.361, 21.882], [9.194, 9.748, 23.872], [0.973, 6.249, 22.806], [0.972, 9.747, 22.815], [6.998, 8.003, 22.774], [1.685, 4.497, 24.579], [4.988, 4.493, 21.885], [4.734, 1.009, 21.745], [9.527, 10.47, 16.233], [10.021, 4.209, 19.866], [4.708, 7.561, 17.564], [9.041, 1.059, 12.27], [10.41, 8.002, 23.515], [9.991, 8.107, 19.794], [4.053, 4.503, 23.691], [5.965, 6.274, 21.354], [2.194, 3.612, 17.398], [3.56, 9.738, 21.872], [5.902, 7.942, 15.334], [4.196, 7.842, 19.693], [3.987, 4.294, 16.682], [5.971, 9.749, 21.039], [1.685, 1.002, 24.589], [9.45, 0.97, 19.681], [10.86, 9.035, 16.304], [10.235, 8.935, 12.241], [8.013, 9.815, 17.21], [2.724, 2.749, 23.74], [1.684, 7.996, 24.587], [8.404, 9.516, 20.134], [2.104, 9.535, 15.307], [3.38, 6.019, 17.966], [1.4, 4.846, 19.776], [0.608, 2.406, 19.765], [9.817, 10.306, 13.228], [2.987, 5.477, 15.234], [5.939, 9.058, 12.899], [5.493, 1.366, 14.288], [8.98, 2.924, 16.84], [4.099, 2.935, 15.287], [1.73, 7.602, 14.417], [8.576, 4.312, 13.656], [2.96, 8.329, 16.803], [2.62, 9.923, 18.818], [1.638, 2.604, 14.871], [6.372, 5.77, 13.55], [3.603, 1.312, 19.951], [7.948, 7.766, 11.765], [6.285, 2.963, 12.895], [8.637, 10.057, 14.485], [7.142, 4.404, 12.679], [6.804, 4.781, 19.023], [7.205, 1.052, 19.144], [6.618, 6.277, 15.202], [0.953, 6.528, 16.676], [5.525, 5.734, 16.51]]}, "run_times": ["melt and quench of 2 cells with the learned potential PET-MAD, 64 runs (166 atoms): 2,563 to 6,130 s each on 4 vCPUs (AMD EPYC, Intel Xeon).", "r²SCAN relaxation, 128 runs (166 atoms): 280 to 3,673 s each on 16 vCPUs (AMD EPYC, Intel Xeon).", "HSE06 single point, 4 runs (166 atoms): 729 to 1,142 s each on 16 vCPUs (AMD EPYC)."]}